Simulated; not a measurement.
{"formula": "Y4RuSe2", "space_group": "Cmcm", "property": "optical response and colour of a metal", "method": {"name": "r²SCAN+rVV10", "program": "dft", "known_error": "In our tests on 21 metals, its reflectance near 633 nm missed the measured one by 4 percentage points in the median, but by 19 to 28 in copper, TiN and AuAl₂, and in an earlier test by 38 in VN."}, "notes": ["The spectrum is that of independent particles, without local fields or spin–orbit coupling. The free electrons' damping isn't calculated, but taken as 0.1 eV. The transitions between bands are smeared by 0.1 eV, and their lifetimes, which would smooth peaks and dips, are left out.", "A reflectance is a flat surface's at normal incidence, and the colour is that of its mirror reflection in daylight. They and ε are means over polarisations. The film is free-standing and has that mean ε, and the sunlight is AM1.5G. The sphere is far smaller than the wavelength, and a value for a range is a mean over photon energy.", "The lowest plasmon is taken as the first energy at which ε₁ rises through zero with an ε₂ under 2, or under 5 if that zero is sharp. The strongest peak of energy loss can lie far higher. Over 8 eV ε₁ often grazes zero, so the plasmon can be many eV wide, and another zero could have counted. Its energy hasn't been tested against measurement."], "structure": {"cell": {"a": 3.847, "b": 13.059, "c": 14.05}, "sites": [["Y", "4a", 0, 0, 0], ["Y", "4c", 0, 0.4512, 0.25], ["Y", "8f", 0, 0.2949, 0.6318], ["Ru", "4c", 0, 0.1007, 0.25], ["Se", "8f", 0, 0.3584, 0.0638]], "relaxed_in": "r²SCAN+rVV10", "starting_structure": "a calculated one from the Alexandria database"}, "values": {"unscreened_plasma_energy_of_free_electrons_eV": 1.78, "least_unscreened_plasma_energy_over_polarisations_eV": 1.27, "polarisation_of_plasmon_and_onset": "along a", "lowest_plasmon_eV": 15.78, "interband_onset_eV": null, "reflectance_percent": {"450 nm": 35, "550 nm": 40, "633 nm": 41, "650 nm": 41}, "permittivity_at_633_nm": {"ε1": 3.5, "ε2": 12}, "interband_ε2": {"0.5 eV": 42, "0.75 eV": 27, "1 eV": 17, "1.25 eV": 18, "1.5 eV": 12, "2 eV": 12, "3 eV": 8.2, "5 eV": 7.6}, "colour_CIELAB": {"L*": 69, "a*": 1, "b*": 5, "C*": 5}, "sunlight_absorbed_by_an_opaque_piece_percent": 55, "daylight_through_a_10_nm_film_percent": 39, "width_of_hyperbolic_range_eV": 0.0, "absorption_of_a_small_sphere_in_water_um2_per_um3": {"400 to 700 nm": 19, "700 to 1350 nm": 8.7}, "mean_interband_ε2_from_800_to_2500_nm": 22}, "ground_state": {"method": "r²SCAN+rVV10", "program": "dft", "energy_above_hull_meV_per_atom": 75, "magnetic_order": "none"}, "notes_on_the_results": {"notes": ["The free electrons' plasma energy is 1.78 eV (2.5 along a, 1.4 along b and 1.3 along c). The plasmon is given for light polarised along a, where the crystal conducts best. That polarisation's ε₁ first rises through zero at 1.56 eV, but with an ε₂ of 6.7 that is too damped to count as a plasmon. The lowest zero that is sharp, or has little loss, is the plasmon at 15.78 eV.", "For light polarised along a, the ε₂ of the transitions between bands is already over 1 at 0.3 eV, the lowest energy that is looked at, so no onset is given. A clear window, in which it stays under 1 just above the plasmon, is looked for only where the plasmon lies under 5 eV.", "At 633 nm, depending on the polarisation, it reflects 37% along a, 47% along b and 38% along c, a contrast of 10 points.", "Between 0.5 and 5 eV, a small sphere of it in water absorbs with its most prominent peak at 1.52 eV, where its cross-section for each volume is 14 μm² per μm³ and ε is −1.4 + 6.7i for the polarisation that absorbs most. By 5 eV that cross-section has risen further, to 56. The sphere's plasmon needs ε₁ near −3.5 and a small ε₂.", "From 4.69 eV to 6.59 eV, ε₁ is negative for one polarisation and positive for another, and that is the widest of several such stretches. But to count as hyperbolic it has to be larger in size than ε₂ in both, and no such range is 0.05 eV wide. Within that stretch it comes nearest at 5.96 eV, where ε is 0.97 + 5.6i along a, −1.3 + 5.8i along b and −0.08 + 6.3i along c."]}, "run_times": {"this_property": ["r²SCAN+rVV10 single point with independent-particle optics (14 atoms, 225 k-points, 241 bands, k·p interpolation between the k-points): 1.8 min on 16 vCPUs (AMD EPYC)."]}}